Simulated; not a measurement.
{"material": "amorphous Zn₇₆Sn₂₄ oxide", "family": "amorphous oxide semiconductors", "design": {"base": "Zn", "second": "Sn", "second_percent": 24, "third": null, "third_percent": 0, "fourth": null, "fourth_percent": 0}, "nominal_atomic_percent": {"O": 55.36, "Sn": 10.71, "Zn": 33.93}, "method": "One cell of this glass, which learned potentials quenched from the melt and DFT then relaxed. One cell's values scatter about the glass's. Springs kept the hot anions from pairing. So fast a quench leaves more disorder than a real glass has, and the composition may really crystallise or unmix. VASP then calculated the cells in r²SCAN+rVV10 at one k-point, without spin. A cell counts as relaxed if no force is over 0.15 eV/Å. A learned potential proposes how the ions follow a strain or a field, and directions in which it slides are pinned. That can leave one cell's modulus a fifth too high. The moduli are Voigt's averages, an upper bound. Neighbours are counted within 1.32 times the cation's usual distance to its three nearest anions, and their means are over the cations. The mean bond length averages each kind of bond's median. The formation energy is from the elements' crystals and molecules, whose runs had their own cutoff and k-meshes, with no correction. The electrons' responses are plain r²SCAN's. The spectrum is of independent electrons on a finer mesh, with the empty bands raised by HSE06's shift. Tauc's line is fitted where α is 30,000 to 200,000 per cm, and no gap is given where it ends well below the cells' lowest transitions. The index is at 633 nm, from ε∞ in a finite field, with that spectrum's dispersion.", "check_against_measurements": {"summary": "Against measurements on dense films and bulk glasses of oxides and oxynitrides, this method's mean error, and its root-mean-square error in a change, were: density 1% low and 5% (45 cases); Young's modulus 18% low and 21% (29 cases); index 1% high and 3% (34 cases); dielectric constant κ 3% low and 37% (76 cases); Tauc gap 13% low and 23% (31 cases, and 1 with no value). Over amorphous materials of all sorts, they were 1% high and 2% for 50 bond lengths, and 1% high and 13% for 53 coordination numbers. No formation energy or thermal conductivity was compared.", "properties": {"density": {"bar": "met", "least_change_taken_as_resolved": "12%"}, "Young's modulus": {"bar": "missed, with an error in a change of 21% (23% among films), against a bar of 11% and 64% for predicting no change", "least_change_taken_as_resolved": "26%"}, "refractive index": {"bar": "missed, with an error in a change of 4.1% among films, against a bar of 3.5% and 19% for predicting no change", "least_change_taken_as_resolved": "7%"}, "dielectric constant κ": {"bar": "missed, with an error in a change of 37% (45% among films), against a bar of 15% and 90% for predicting no change", "least_change_taken_as_resolved": "57%"}, "mean bond length": {"bar": "missed, with an error in a change of 2.7% among films, against a bar of 2% and 22% for predicting no change", "least_change_taken_as_resolved": "4%"}, "mean coordination number": {"bar": "missed, with an error in a change of 13% (15% among films), against a bar of 10% and 69% for predicting no change", "least_change_taken_as_resolved": "17%"}}}, "atoms_in_the_cell": {"O": 57, "Sn": 11, "Zn": 35}, "density_g_per_cm3": 5.871, "youngs_modulus_gpa": 95.65, "mean_coordination": 4.565, "mean_bond_length_angstrom": 2.014, "formation_energy_ev_per_atom": -1.615, "bulk_modulus_gpa": 88.953, "shear_modulus_gpa": 36.209, "failures": [], "structure_from_the_learned_potential": {"cubic_cell_side_angstrom": 10.903, "positions_angstrom": {"O": [[0.764, 5.644, 6.117], [10.502, 10.099, 2.862], [6.167, 1.246, 5.695], [4.912, 7.762, 8.701], [3.763, 5.974, 7.227], [8.547, 10.582, 7.218], [2.494, 6.103, 4.154], [4.473, 5.04, 2.257], [4.332, 2.757, 7.643], [4.097, 9.649, 3.448], [10.216, 9.983, 9.716], [3.101, 8.558, 10.348], [10.576, 3.253, 4.064], [3.619, 5.73, 10.581], [1.384, 5.688, 9.236], [7.95, 2.801, 9.949], [9.373, 6.118, 10.736], [0.354, 7.981, 0.132], [1.633, 8.192, 8.145], [6.984, 6.844, 7.153], [9.292, 2.377, 6.463], [3.523, 8.591, 6.143], [2.091, 2.618, 9.683], [7.45, 8.56, 9.344], [7.895, 0.301, 0.877], [9.641, 7.667, 8.165], [6.599, 5.2, 10.271], [6.385, 3.708, 4.331], [10.176, 4.432, 7.986], [1.592, 10.827, 8.356], [8.547, 8.342, 1.102], [7.574, 5.931, 3.104], [2.359, 7.878, 2.239], [3.862, 3.566, 5.188], [10.552, 1.696, 1.268], [4.671, 0.152, 8.634], [3.257, 0.331, 5.893], [4.833, 1.638, 2.786], [5.193, 10.294, 0.549], [1.292, 4.709, 1.236], [10.339, 1.731, 9.171], [8.899, 8.426, 5.379], [8.281, 1.761, 3.707], [9.065, 4.17, 1.819], [1.176, 2.85, 6.497], [1.242, 8.603, 4.969], [5.102, 7.283, 4.544], [6.148, 9.25, 6.325], [0.239, 10.848, 5.989], [7.043, 10.124, 3.242], [1.781, 10.811, 0.419], [6.881, 3.792, 7.575], [8.89, 5.03, 5.188], [4.853, 2.784, 10.67], [5.637, 7.904, 1.578], [10.311, 6.992, 3.092], [1.836, 1.385, 3.487]], "Sn": [[3.091, 8.057, 4.182], [9.313, 8.198, 10.122], [1.925, 9.769, 6.66], [1.327, 9.464, 9.877], [5.666, 3.196, 6.181], [3.058, 6.878, 9.015], [5.124, 7.42, 6.652], [6.916, 9.474, 1.331], [8.051, 8.642, 7.224], [10.419, 4.012, 5.98], [8.297, 3.857, 3.65]], "Zn": [[6.128, 3.369, 9.296], [8.913, 6.437, 1.776], [4.811, 9.501, 9.627], [6.463, 1.078, 3.65], [5.759, 6.432, 2.84], [5.106, 4.797, 0.459], [0.814, 1.419, 10.562], [0.579, 1.581, 4.915], [3.871, 8.812, 1.32], [2.625, 5.831, 2.154], [3.759, 1.706, 9.201], [0.399, 5.983, 0.032], [8.142, 1.009, 5.882], [0.315, 8.416, 2.076], [0.036, 3.432, 2.109], [0.567, 6.657, 4.519], [0.679, 3.118, 8.429], [1.021, 0.377, 2.128], [2.942, 2.172, 6.415], [9.157, 0.597, 2.367], [5.122, 1.277, 0.876], [10.308, 0.224, 7.913], [5.888, 9.155, 4.346], [3.469, 0.526, 3.847], [4.59, 3.496, 3.364], [5.088, 10.886, 6.806], [8.963, 1.222, 10.503], [0.072, 6.335, 7.884], [2.436, 4.255, 10.502], [2.728, 5.085, 5.836], [8.602, 6.827, 4.494], [8.684, 3.124, 8.173], [10.323, 9.542, 4.723], [8.344, 4.431, 10.874], [6.623, 6.74, 9.187]]}}, "structure_relaxed_by_dft": {"cubic_cell_side_angstrom": 10.842, "positions_angstrom": {"O": [[0.727, 5.636, 6.072], [10.468, 10.048, 2.869], [6.086, 1.258, 5.607], [4.907, 7.647, 8.65], [3.766, 5.868, 7.178], [8.416, 10.59, 7.164], [2.475, 6.071, 4.117], [4.442, 5.074, 2.274], [4.283, 2.668, 7.635], [4.091, 9.595, 3.432], [10.241, 9.949, 9.606], [3.135, 8.483, 10.273], [10.485, 3.258, 4.065], [3.546, 5.692, 10.589], [1.376, 5.565, 9.055], [7.74, 2.735, 9.863], [9.378, 6.038, 10.626], [0.397, 7.887, 0.101], [1.599, 8.139, 8.109], [6.995, 6.808, 7.08], [9.223, 2.349, 6.447], [3.497, 8.489, 6.134], [2.059, 2.554, 9.638], [7.417, 8.545, 9.306], [7.887, 0.268, 0.85], [9.586, 7.69, 8.082], [6.601, 5.188, 10.183], [6.327, 3.704, 4.279], [10.009, 4.474, 7.966], [1.919, 10.77, 8.396], [8.55, 8.288, 1.085], [7.565, 5.894, 3.058], [2.337, 7.866, 2.218], [3.8, 3.53, 5.131], [10.519, 1.68, 1.313], [4.885, 0.182, 8.668], [3.259, 0.311, 5.9], [4.752, 1.623, 2.728], [5.155, 10.242, 0.561], [1.364, 4.586, 1.209], [10.252, 1.798, 9.135], [8.824, 8.426, 5.327], [8.221, 1.728, 3.703], [8.997, 4.091, 1.773], [1.147, 2.897, 6.535], [1.235, 8.581, 4.953], [5.086, 7.24, 4.529], [6.097, 9.191, 6.302], [0.244, 10.786, 6.086], [7.026, 10.054, 3.199], [1.817, 10.76, 0.459], [6.741, 3.84, 7.549], [8.788, 5.01, 5.183], [4.687, 2.957, 10.781], [5.622, 7.829, 1.533], [10.244, 6.937, 3.052], [1.817, 1.392, 3.566]], "Sn": [[3.074, 8.015, 4.161], [9.311, 8.151, 10.05], [1.939, 9.693, 6.657], [1.381, 9.406, 9.856], [5.586, 3.19, 6.132], [3.044, 6.764, 8.971], [5.107, 7.33, 6.613], [6.894, 9.404, 1.291], [7.988, 8.645, 7.169], [10.317, 4.011, 5.991], [8.247, 3.837, 3.624]], "Zn": [[5.866, 3.283, 9.23], [8.894, 6.351, 1.707], [4.883, 9.392, 9.558], [6.394, 1.069, 3.541], [5.757, 6.41, 2.88], [5.201, 5.064, 0.53], [0.75, 1.411, 10.525], [0.525, 1.59, 4.959], [3.856, 8.797, 1.313], [2.599, 5.843, 2.084], [3.397, 1.342, 8.894], [0.481, 5.814, 10.787], [8.067, 1.022, 5.75], [0.294, 8.373, 2.041], [0.068, 3.423, 2.123], [0.563, 6.614, 4.463], [0.706, 3.372, 8.521], [1.057, 0.394, 2.167], [2.88, 2.172, 6.329], [9.123, 0.589, 2.343], [4.944, 1.284, 0.77], [10.149, 0.355, 7.846], [5.882, 9.12, 4.337], [3.473, 0.533, 3.862], [4.543, 3.479, 3.293], [5.119, 0.014, 6.802], [8.843, 1.228, 10.388], [0.075, 6.378, 7.801], [2.834, 3.897, 10.703], [2.664, 5.041, 5.801], [8.565, 6.806, 4.464], [8.525, 3.151, 8.12], [10.28, 9.512, 4.725], [8.294, 4.352, 10.76], [6.672, 6.678, 9.075]]}}, "run_times": ["melt and quench on the learned potential PET-MAD-S 1.6 (with VASP's single points, to correct its pressure), 6 runs (101 to 103 atoms): 2,280 to 4,873 s each on 16 vCPUs (AMD EPYC, Intel Xeon).", "r²SCAN+rVV10 relaxation in VASP, 6 runs (101 to 103 atoms): 1,023 to 4,429 s each on 16 vCPUs (AMD EPYC, Intel Xeon).", "r²SCAN response to a field in VASP, 4 runs (101 to 103 atoms): 2,929 to 3,576 s each on 16 vCPUs (AMD EPYC).", "r²SCAN+rVV10 force constants in VASP, 4 runs (101 to 103 atoms): 1,410 to 2,240 s each on 16 vCPUs (AMD EPYC, Intel Xeon).", "r²SCAN+rVV10 elastic constants in VASP, 6 runs (101 to 103 atoms): 2,519 to 5,844 s each on 16 vCPUs (AMD EPYC).", "HSE06 levels in VASP, 4 runs (101 to 103 atoms): 417 to 541 s each on 16 vCPUs (AMD EPYC).", "r²SCAN optical spectrum in VASP, 4 runs (101 to 103 atoms): 1,545 to 3,012 s each on 16 vCPUs (AMD EPYC, Intel Xeon)."]}